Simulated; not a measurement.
{"formula": "Na2SrZn2S4", "space_group": "C2/m", "property": "spin–orbit splittings at the band edges", "method": {"name": "r²SCAN with spin–orbit coupling", "program": "dft", "known_error": "In our tests on 11 semiconductors with no atom heavier than tellurium, r²SCAN's split-off energies were typically 5% under the measured ones (in Carrier and Wei, arXiv:cond-mat/0403409), while its gaps are usually too narrow, and its spin splittings have had only one test against measurement (Sakano et al., arXiv:1205.3005)."}, "notes": ["The bands, and so the gap, were made self-consistent with spin–orbit coupling, with no atom moved.", "The crystal has an inversion, which with time reversal keeps every level twofold, so no band's spins are split.", "Coordinates of k are in the reciprocal axes of the conventional cell.", "The remaining notes are on the crystal's structure and ground state.", "The gap in r²SCAN is typically 20 to 30% too narrow, by our tests."], "structure": {"cell": {"a": 13.469, "b": 4.006, "c": 10.335, "beta": 130.65}, "sites": [["Na", "4i", 0.1664, 0, 0.7858], ["Sr", "2a", 0, 0, 0], ["Zn", "4i", 0.3507, 0, 0.6431], ["S", "4i", 0.2573, 0, 0.356], ["S", "4i", 0.4296, 0, 0.1345]], "relaxed_in": "r²SCAN", "starting_structure": "a calculated one from the Alexandria database"}, "values": {"r²SCAN_gap_without_the_coupling_eV": 2.75, "r²SCAN_gap_with_the_coupling_eV": 2.75, "valence_top_at": "zone-boundary point k = (0, 0, 0.5)", "conduction_bottom_at": "Γ", "valence_spin_splitting_meV": 0, "valence_spin_splitting_coefficient_α_eV_Å": 0, "conduction_spin_splitting_meV": 0, "conduction_spin_splitting_coefficient_α_eV_Å": 0}, "ground_state": {"method": "r²SCAN", "program": "dft", "energy_above_hull_meV_per_atom": 45, "magnetic_order": "none"}, "notes_on_the_results": {"notes": ["Without the coupling, neither edge is a threefold level that lies clear of the other bands, so no split-off energy is given."]}, "run_times": {"this_property": ["r²SCAN+SOC single point with band energies (9 atoms, 48 k-points, with a search for the band edges over many further k-points): 10 s on 16 vCPUs (Intel Xeon)."]}}